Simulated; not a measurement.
{"formula": "HgCr2Se4", "space_group": "Fd-3m", "property": "relaxed structure and ground state", "method": {"name": "r²SCAN0", "program": "dft", "in_general": "The crystal is relaxed with density functional theory in a plane-wave PAW code, using r²SCAN0, a hybrid of r²SCAN with a quarter of exact exchange, with spin. DFT starts from a learned potential's guess (PET-MAD or PET-OMat) where that lies near the starting structure, and from the starting structure too where the guess goes far. A few collinear magnetic orders are tried wherever a moment survives, and the relaxation keeps the starting symmetry unless such an order lowers it. All this is at 0 K, for perfectly ordered crystals, without zero-point energy, spin–orbit coupling, a Hubbard U or long-range dispersion forces. Here r²SCAN relaxes each crystal first and searches its magnetic orders. r²SCAN0 then relaxes it again on a coarser k-mesh, and its energy is corrected to the usual mesh by the change that r²SCAN shows between the two. In HSE06, where we tested it, that leaves an error of about 2 meV per atom in an insulator, and up to 20 in a metal. Where both functionals give a crystal no moments and a gap of over 0.15 eV, and r²SCAN shows that the coarser mesh displaces its structure, that is corrected in the same way."}, "caution": "Some of these results are doubtful; see the notes after them.", "values": {"volume_Å3_per_atom": 22.47, "density_g_per_cm3": 6.55, "formation_energy_eV_per_atom": -0.843, "band_gap_eV": 1.37, "least_direct_gap_eV": 1.61, "magnetic_order": "ferromagnetic", "net_spin_moment_μB_per_formula_unit": 6.0, "largest_atomic_spin_moment_μB": 3.06}, "structure": {"origin_choice": 2, "cell": {"a": 10.797}, "sites": [["Hg", "8a", 0.125, 0.125, 0.125], ["Cr", "16d", 0.5, 0.5, 0.5], ["Se", "32e", 0.2647, 0.2647, 0.2647]], "relaxed_in": "r²SCAN0", "starting_structure": "a calculated one from the Materials Project", "before_relaxation": {"space_group": "Fd-3m", "origin_choice": 2, "cell": {"a": 10.838}, "sites": [["Hg", "8a", 0.125, 0.125, 0.125], ["Cr", "16d", 0.5, 0.5, 0.5], ["Se", "32e", 0.2655, 0.2655, 0.2655]]}}, "notes_on_the_results": {"notes": ["Relaxed HgCr₂Se₄: space group Fd-3m, 14 atoms in the primitive cell, 22.47 Å³ per atom, 6.55 g/cm³", "Neighbours: Hg has 4 Se at 2.61 Å [HgSe₄ tetrahedron]. Cr has 6 Se at 2.55 Å [CrSe₆ octahedron, angles 83 to 97°]. Se has 3 Cr at 2.55 Å and 1 Hg at 2.61 Å. The shortest Cr–Cr distance is 3.82 Å.", "Formation energy: −0.843 eV per atom, from bcc Hg (space group Im-3m; r²SCAN0 puts this form 18 meV per atom lower than α-Hg), antiferromagnetic bcc Cr (space group Im-3m) and trigonal Se (space group P3_121).", "Magnetism: ferromagnetic, with a net moment of 6.00 μB per formula unit (μ₀M = 0.444 T). The moments within atomic spheres, whose radii are about 0.4 of each atom's shortest bond and so grow with it, are Cr 3.06, Se −0.13 μB. r²SCAN searched the magnetic orders from six collinear starts, and its best with opposed spins was then relaxed in r²SCAN0 too. In r²SCAN0 that lies 16.3 meV per Cr above parallel spins. In r²SCAN itself, the best order with opposed spins lies 17.2 meV per Cr above parallel spins.", "r²SCAN had relaxed the crystal to 22.67 Å³ per atom.", "In our tests HSE06 gave gaps of over 1 eV to several magnetic chalcogenides of V to Ni that may really be metals. So this one's gap may be false too, and its energy and structure are less sure than usual.", "Band gap (r²SCAN0): 1.37 eV, from the top of the valence bands at Γ in the majority spin to the bottom of the conduction bands at Γ in the other. The least direct gap within one spin is 1.61 eV, at Γ. On this structure r²SCAN's gap is 0.05 eV, and its least direct gap within one spin is 0.16 eV."], "on_the_method": {"caveats": ["In our tests HSE06 gave gaps of over 1 eV to several magnetic chalcogenides of V to Ni that may really be metals. So this one's gap may be false too, and its energy and structure are less sure than usual."]}}, "run_times": {"this_calculation": ["r²SCAN single point, 6 runs: from 5 s (14 atoms, 5×5×5 k-mesh, light settings) to 2.5 min (28 atoms, 16 k-points, spin-polarised) on 4 vCPUs, summing to 4.5 min.", "r²SCAN single point, 9 runs (spin-polarised): from 8 s (14 atoms, 5×5×5 k-mesh, light settings) to 42 s (28 atoms, 256 k-points) on 16 vCPUs, summing to 3.0 min.", "r²SCAN relaxation, 2 runs (spin-polarised): 15 s (14 atoms, 5×5×5 k-mesh, 5 steps) and 1.8 min (28 atoms, 256 k-points, 4 steps) on 16 vCPUs.", "r²SCAN+U single point, 16 runs (14 atoms, spin-polarised): from 5 s (3×3×3 k-mesh) to 2.2 min (128 k-points) on 4 vCPUs, summing to 13 min.", "r²SCAN+U single point, 4 runs (28 atoms, spin-polarised): from 11 s (32 k-points, light settings) to 19 s (64 k-points) on 16 vCPUs, summing to 57 s.", "r²SCAN+U search for the lowest filling of the orbitals, 2 runs (14 atoms, 2×2×2 k-mesh, spin-polarised, light settings): 5 to 7 s each on 4 vCPUs (AMD EPYC).", "r²SCAN0 single point, 2 runs (14 atoms, spin-polarised): 21 s (3×3×3 k-mesh) and 78 s (32 k-points) on 16 vCPUs (AMD EPYC).", "r²SCAN0 single point (28 atoms, 16 k-points, spin-polarised): 67 s on 32 vCPUs (AMD EPYC).", "PBEsol+U single point, 12 runs (spin-polarised): from 8 s (14 atoms, 2×2×2 k-mesh) to 2.8 min (28 atoms, 4 k-points) on 4 vCPUs, summing to 14 min.", "PBEsol+U search for the lowest filling of the orbitals, 2 runs (spin-polarised, light settings): 33 s (14 atoms, 2×2×2 k-mesh) and 86 s (28 atoms, 4 k-points) on 4 vCPUs.", "r²SCAN0 single point (14 atoms, 32 k-points, spin-polarised): 3.5 min on 16 vCPUs (AMD EPYC).", "r²SCAN0 single point (28 atoms, 16 k-points, spin-polarised): 4.8 min on 32 vCPUs (AMD EPYC).", "r²SCAN0 relaxation (14 atoms, 32 k-points, spin-polarised, 4 steps): 4.2 min on 16 vCPUs (Intel Xeon).", "r²SCAN0 relaxation (28 atoms, 16 k-points, spin-polarised, 5 steps): 3.6 min on 32 vCPUs (AMD EPYC).", "r²SCAN single point with band energies, 3 runs (14 atoms, 7×7×7 k-mesh, spin-polarised): from 8 s (bands at 2 k-points) to 32 s (bands at 48 k-points) on 16 vCPUs, summing to 52 s.", "Together these used 12 vCPU-hours."]}}